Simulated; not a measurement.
{"formula": "CaLaPd5Ge2", "space_group": "P4/mmm", "property": "Bader charges", "method": {"name": "r²SCAN, with Bader's analysis of the density", "program": "our DFT code", "known_error": "In our tests on over 100 crystals, our DFT code's and VASP's mean charges of an element differed by 0.01 e in the median, and by about 0.3 e at most, in perchlorates, where our DFT code's match a calculation with all the electrons."}, "notes": ["A Bader charge is not an oxidation state: in a salt it's usually smaller, and in an alloy it also counts how the atoms share the space.", "Our own script averages the atoms' charges, and gives any maximum of the density on a bond between two like atoms of a non-metal or metalloid to those atoms.", "Electrons between the atoms, as in an electride, count as an atom's unless the density has a maximum there."], "structure": {"cell": {"a": 4.291, "c": 9.135}, "sites": [["Ca", "1a", 0, 0, 0], ["La", "1b", 0, 0, 0.5], ["Pd", "1d", 0.5, 0.5, 0.5], ["Pd", "4i", 0, 0.5, 0.2707], ["Ge", "2h", 0.5, 0.5, 0.137]], "relaxed_in": "r²SCAN", "starting_structure": "a calculated one from the Alexandria database"}, "values": {"mean_charges_e": {"Ca": 1.46, "La": 1.5, "Pd": -0.57, "Ge": -0.06}, "mean_basin_volumes_Å3": {"Ca": 13.7, "La": 18.6, "Pd": 19.8, "Ge": 18.4}}, "ground_state": {"method": "r²SCAN", "program": "our DFT code", "energy_above_hull_meV_per_atom": 40, "magnetic_order": "none"}, "run_times": {"this_property": ["Our DFT code, r²SCAN single point with Bader charges (9 atoms, 512 k-points): 24 s on 4 vCPUs (AMD EPYC)."]}}